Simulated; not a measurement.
{"series": "Ions by the loss of H from GaHX, in the gas", "what_changes": "the ligand X", "about": "These values are gathered from the members' own records, and the series may have further members that aren't given here. A pair of members is compared in the methods that have both. The methods disagree on it if two put it in opposite orders, each by more than any stated margin, and it's otherwise too close to tell if one is within that margin. Signs are counted likewise. A percentage is null where the mean size is within the margin. Agreement between methods doesn't show that they're right.", "quantities": [{"quantity": "the threshold at 0 K of dissociative attachment, with the electron on what is lost, in eV", "methods_and_checks": ["A threshold is the least energy that an electron has to bring for the parts at rest, with no barrier or resonance calculated, and a negative one means that the step gives out energy. Single points in PySCF, in a triple-zeta basis with diffuse functions (quadruple zeta for CCSD(T)), on ωB97X-D3(BJ) structures, with a shared spin–orbit shift and, unless the value is vertical, zero-point energy. A member may never have been made. Each ion has the lowest form that any start reached. Other isomers weren't searched for, and may lie lower. Thresholds of attachment aren't checked against measurements."], "members": [{"member": "e⁻ + GaH2 → GaH + H⁻ (X = H)", "ωB97M-V": 0.86, "PBE0-D3(BJ)": 1.09, "r²SCAN-D4": 1.17, "B2GP-PLYP-D3(BJ)": 1.12, "CCSD(T)": 0.91}, {"member": "e⁻ + GaHMe → GaMe + H⁻ (X = Me)", "ωB97M-V": 0.79, "PBE0-D3(BJ)": 1.02, "r²SCAN-D4": 1.07, "B2GP-PLYP-D3(BJ)": 1.03, "CCSD(T)": 0.83}, {"member": "e⁻ + GaHEt → GaEt + H⁻ (X = Et)", "ωB97M-V": 0.86, "PBE0-D3(BJ)": 1.08, "r²SCAN-D4": 1.14, "B2GP-PLYP-D3(BJ)": 1.09, "CCSD(T)": 0.89}, {"member": "e⁻ + GaHF → GaF + H⁻ (X = F)", "ωB97M-V": 0.02, "PBE0-D3(BJ)": 0.27, "r²SCAN-D4": 0.32, "B2GP-PLYP-D3(BJ)": 0.28, "CCSD(T)": 0.09}, {"member": "e⁻ + GaHCl → GaCl + H⁻ (X = Cl)", "ωB97M-V": 0.15, "PBE0-D3(BJ)": 0.38, "r²SCAN-D4": 0.44, "B2GP-PLYP-D3(BJ)": 0.39, "CCSD(T)": 0.21}, {"member": "e⁻ + GaHBr → GaBr + H⁻ (X = Br)", "ωB97M-V": 0.19, "PBE0-D3(BJ)": 0.41, "r²SCAN-D4": 0.47, "B2GP-PLYP-D3(BJ)": 0.42, "CCSD(T)": 0.24}, {"member": "e⁻ + GaHI → GaI + H⁻ (X = I)", "ωB97M-V": 0.26, "PBE0-D3(BJ)": 0.47, "r²SCAN-D4": 0.54, "B2GP-PLYP-D3(BJ)": 0.47, "CCSD(T)": 0.31}, {"member": "e⁻ + GaH(NH2) → Ga(NH2) + H⁻ (X = NH2, amido)", "ωB97M-V": 0.48, "PBE0-D3(BJ)": 0.72, "r²SCAN-D4": 0.76, "B2GP-PLYP-D3(BJ)": 0.74, "CCSD(T)": 0.55}, {"member": "e⁻ + GaH(NMe2) → Ga(NMe2) + H⁻ (X = NMe2, dimethylamido)", "ωB97M-V": 0.51, "PBE0-D3(BJ)": 0.72, "r²SCAN-D4": 0.77, "B2GP-PLYP-D3(BJ)": 0.74, "CCSD(T)": 0.58}, {"member": "e⁻ + GaH(NEtMe) → Ga(NEtMe) + H⁻ (X = NEtMe, ethylmethylamido)", "ωB97M-V": 0.5, "PBE0-D3(BJ)": 0.71, "r²SCAN-D4": 0.77, "B2GP-PLYP-D3(BJ)": 0.73, "CCSD(T)": 0.57}, {"member": "e⁻ + GaH(OH) → Ga(OH) + H⁻ (X = OH, hydroxo)", "ωB97M-V": 0.23, "PBE0-D3(BJ)": 0.47, "r²SCAN-D4": 0.53, "B2GP-PLYP-D3(BJ)": 0.48, "CCSD(T)": 0.29}, {"member": "e⁻ + GaH(OMe) → Ga(OMe) + H⁻ (X = OMe, methoxo)", "ωB97M-V": 0.22, "PBE0-D3(BJ)": 0.46, "r²SCAN-D4": 0.51, "B2GP-PLYP-D3(BJ)": 0.47, "CCSD(T)": 0.29}, {"member": "e⁻ + GaH(OEt) → Ga(OEt) + H⁻ (X = OEt, ethoxo)", "ωB97M-V": 0.24, "PBE0-D3(BJ)": 0.47, "r²SCAN-D4": 0.52, "B2GP-PLYP-D3(BJ)": 0.48, "CCSD(T)": 0.3}, {"member": "e⁻ + GaH(OiPr) → Ga(OiPr) + H⁻ (X = OiPr, isopropoxo)", "ωB97M-V": 0.22, "PBE0-D3(BJ)": 0.46, "r²SCAN-D4": 0.52, "B2GP-PLYP-D3(BJ)": 0.46, "CCSD(T)": 0.28}, {"member": "e⁻ + GaH(OtBu) → Ga(OtBu) + H⁻ (X = OtBu, tert-butoxo)", "ωB97M-V": 0.24, "PBE0-D3(BJ)": 0.47, "r²SCAN-D4": 0.53, "B2GP-PLYP-D3(BJ)": 0.48, "CCSD(T)": 0.29}], "agreement": {"margin": 0.05, "all methods": {"on_each_member's_sign": {"agree": 14, "disagree": 0, "too_close_to_tell": 1}, "on_each_pair's_order": {"agree": 79, "disagree": 0, "too_close_to_tell": 26}}, "PBE0-D3(BJ) against ωB97M-V": {"on_each_member's_sign": {"agree": 14, "disagree": 0, "too_close_to_tell": 1}, "on_each_pair's_order": {"agree": 80, "disagree": 0, "too_close_to_tell": 25}, "mean_difference": 0.229, "mean_absolute_difference_as_percent_of_the_mean_size": 59.4, "mean_absolute_difference_in_changes_between_members_as_percent_of_their_mean_size": 4.8}, "r²SCAN-D4 against ωB97M-V": {"on_each_member's_sign": {"agree": 14, "disagree": 0, "too_close_to_tell": 1}, "on_each_pair's_order": {"agree": 80, "disagree": 0, "too_close_to_tell": 25}, "mean_difference": 0.286, "mean_absolute_difference_as_percent_of_the_mean_size": 74.4, "mean_absolute_difference_in_changes_between_members_as_percent_of_their_mean_size": 4.9}, "B2GP-PLYP-D3(BJ) against ωB97M-V": {"on_each_member's_sign": {"agree": 14, "disagree": 0, "too_close_to_tell": 1}, "on_each_pair's_order": {"agree": 79, "disagree": 0, "too_close_to_tell": 26}, "mean_difference": 0.241, "mean_absolute_difference_as_percent_of_the_mean_size": 62.6, "mean_absolute_difference_in_changes_between_members_as_percent_of_their_mean_size": 5.2}, "CCSD(T) against ωB97M-V": {"on_each_member's_sign": {"agree": 14, "disagree": 0, "too_close_to_tell": 1}, "on_each_pair's_order": {"agree": 80, "disagree": 0, "too_close_to_tell": 25}, "mean_difference": 0.0573, "mean_absolute_difference_as_percent_of_the_mean_size": 14.9, "mean_absolute_difference_in_changes_between_members_as_percent_of_their_mean_size": 4.6}}}, {"quantity": "the threshold at 0 K of dissociative ionisation, in eV", "methods_and_checks": ["A threshold is the least energy that an electron has to bring for the parts at rest, with no barrier or resonance calculated, and a negative one means that the step gives out energy. Single points in PySCF, in a triple-zeta basis with diffuse functions (quadruple zeta for CCSD(T)), on ωB97X-D3(BJ) structures, with a shared spin–orbit shift and, unless the value is vertical, zero-point energy. A member may never have been made. Each ion has the lowest form that any start reached. Other isomers weren't searched for, and may lie lower. The check that follows covers only the members that are marked as within it. On 16 measured thresholds of dissociative ionisation (of halomethanes, three hydrides and three carbonyls), ωB97M-V is off by a mean of 0.25 eV (2.1%), which passes the limit of 3% that was set beforehand, as do its trends."], "members": [{"member": "e⁻ + GaH2 → GaH⁺ + H + 2 e⁻ (X = H)", "ωB97M-V": 10.07, "PBE0-D3(BJ)": 10.03, "r²SCAN-D4": 10.19, "B2GP-PLYP-D3(BJ)": 9.99, "CCSD(T)": 10.13}, {"member": "e⁻ + GaHMe → GaMe⁺ + H + 2 e⁻ (X = Me)", "ωB97M-V": 9.37, "PBE0-D3(BJ)": 9.32, "r²SCAN-D4": 9.48, "B2GP-PLYP-D3(BJ)": 9.3, "CCSD(T)": 9.44}, {"member": "e⁻ + GaHEt → GaEt⁺ + H + 2 e⁻ (X = Et)", "ωB97M-V": 8.99, "PBE0-D3(BJ)": 8.92, "r²SCAN-D4": 9.07, "B2GP-PLYP-D3(BJ)": 8.93, "CCSD(T)": 9.09}, {"member": "e⁻ + GaHF → GaF⁺ + H + 2 e⁻ (X = F)", "ωB97M-V": 11.4, "PBE0-D3(BJ)": 11.34, "r²SCAN-D4": 11.49, "B2GP-PLYP-D3(BJ)": 11.31, "CCSD(T)": 11.43}, {"member": "e⁻ + GaHCl → GaCl⁺ + H + 2 e⁻ (X = Cl)", "ωB97M-V": 10.84, "PBE0-D3(BJ)": 10.78, "r²SCAN-D4": 10.95, "B2GP-PLYP-D3(BJ)": 10.74, "CCSD(T)": 10.87}, {"member": "e⁻ + GaHBr → GaBr⁺ + H + 2 e⁻ (X = Br)", "ωB97M-V": 10.55, "PBE0-D3(BJ)": 10.51, "r²SCAN-D4": 10.69, "B2GP-PLYP-D3(BJ)": 10.46, "CCSD(T)": 10.59}, {"member": "e⁻ + GaHI → GaI⁺ + H + 2 e⁻ (X = I)", "ωB97M-V": 10.1, "PBE0-D3(BJ)": 10.08, "r²SCAN-D4": 10.26, "B2GP-PLYP-D3(BJ)": 10.0, "CCSD(T)": 10.13}, {"member": "e⁻ + GaH(NH2) → Ga(NH2)⁺ + H + 2 e⁻ (X = NH2, amido)", "ωB97M-V": 9.74, "PBE0-D3(BJ)": 9.74, "r²SCAN-D4": 9.97, "B2GP-PLYP-D3(BJ)": 9.76, "CCSD(T)": 9.87}, {"member": "e⁻ + GaH(NMe2) → Ga(NMe2)⁺ + H + 2 e⁻ (X = NMe2, dimethylamido)", "ωB97M-V": 8.63, "PBE0-D3(BJ)": 8.59, "r²SCAN-D4": 8.78, "B2GP-PLYP-D3(BJ)": 8.68, "CCSD(T)": 8.83}, {"member": "e⁻ + GaH(NEtMe) → Ga(NEtMe)⁺ + H + 2 e⁻ (X = NEtMe, ethylmethylamido)", "ωB97M-V": 8.55, "PBE0-D3(BJ)": 8.5, "r²SCAN-D4": 8.69, "B2GP-PLYP-D3(BJ)": 8.59, "CCSD(T)": 8.74}, {"member": "e⁻ + GaH(OH) → Ga(OH)⁺ + H + 2 e⁻ (X = OH, hydroxo)", "ωB97M-V": 10.62, "PBE0-D3(BJ)": 10.55, "r²SCAN-D4": 10.7, "B2GP-PLYP-D3(BJ)": 10.56, "CCSD(T)": 10.68}, {"member": "e⁻ + GaH(OMe) → Ga(OMe)⁺ + H + 2 e⁻ (X = OMe, methoxo)", "ωB97M-V": 9.9, "PBE0-D3(BJ)": 9.89, "r²SCAN-D4": 10.14, "B2GP-PLYP-D3(BJ)": 10.05, "CCSD(T)": 10.15}, {"member": "e⁻ + GaH(OEt) → Ga(OEt)⁺ + H + 2 e⁻ (X = OEt, ethoxo)", "ωB97M-V": 9.79, "PBE0-D3(BJ)": 9.75, "r²SCAN-D4": 9.99, "B2GP-PLYP-D3(BJ)": 9.96, "CCSD(T)": 10.06}, {"member": "e⁻ + GaH(OiPr) → Ga(OiPr)⁺ + H + 2 e⁻ (X = OiPr, isopropoxo)", "ωB97M-V": 9.83, "PBE0-D3(BJ)": 9.69, "r²SCAN-D4": 9.81, "B2GP-PLYP-D3(BJ)": 9.84, "CCSD(T)": 9.98}, {"member": "e⁻ + GaH(OtBu) → Ga(OtBu)⁺ + H + 2 e⁻ (X = OtBu, tert-butoxo)", "ωB97M-V": 9.78, "PBE0-D3(BJ)": 9.62, "r²SCAN-D4": 9.73, "B2GP-PLYP-D3(BJ)": 9.76, "CCSD(T)": 9.9}], "agreement": {"margin": 0.05, "all methods": {"on_each_member's_sign": {"agree": 15, "disagree": 0}, "on_each_pair's_order": {"agree": 93, "disagree": 2, "too_close_to_tell": 10}}, "PBE0-D3(BJ) against ωB97M-V": {"on_each_member's_sign": {"agree": 15, "disagree": 0}, "on_each_pair's_order": {"agree": 97, "disagree": 0, "too_close_to_tell": 8}, "mean_difference": -0.0567, "mean_absolute_difference_as_percent_of_the_mean_size": 0.6, "mean_absolute_difference_in_changes_between_members_as_percent_of_their_mean_size": 5.0}, "r²SCAN-D4 against ωB97M-V": {"on_each_member's_sign": {"agree": 15, "disagree": 0}, "on_each_pair's_order": {"agree": 96, "disagree": 1, "too_close_to_tell": 8}, "mean_difference": 0.119, "mean_absolute_difference_as_percent_of_the_mean_size": 1.3, "mean_absolute_difference_in_changes_between_members_as_percent_of_their_mean_size": 9.9}, "B2GP-PLYP-D3(BJ) against ωB97M-V": {"on_each_member's_sign": {"agree": 15, "disagree": 0}, "on_each_pair's_order": {"agree": 95, "disagree": 1, "too_close_to_tell": 9}, "mean_difference": -0.0153, "mean_absolute_difference_as_percent_of_the_mean_size": 0.7, "mean_absolute_difference_in_changes_between_members_as_percent_of_their_mean_size": 10.7}, "CCSD(T) against ωB97M-V": {"on_each_member's_sign": {"agree": 15, "disagree": 0}, "on_each_pair's_order": {"agree": 97, "disagree": 0, "too_close_to_tell": 8}, "mean_difference": 0.115, "mean_absolute_difference_as_percent_of_the_mean_size": 1.2, "mean_absolute_difference_in_changes_between_members_as_percent_of_their_mean_size": 10.3}}}, {"quantity": "the threshold at 0 K of dissociative attachment, with the electron on what remains, in eV", "methods_and_checks": ["A threshold is the least energy that an electron has to bring for the parts at rest, with no barrier or resonance calculated, and a negative one means that the step gives out energy. Single points in PySCF, in a triple-zeta basis with diffuse functions (quadruple zeta for CCSD(T)), on ωB97X-D3(BJ) structures, with a shared spin–orbit shift and, unless the value is vertical, zero-point energy. A member may never have been made. Each ion has the lowest form that any start reached. Other isomers weren't searched for, and may lie lower. Thresholds of attachment aren't checked against measurements."], "members": [{"member": "e⁻ + GaH2 → GaH⁻ + H (X = H)", "ωB97M-V": 1.57, "PBE0-D3(BJ)": 1.47, "r²SCAN-D4": 1.54, "B2GP-PLYP-D3(BJ)": 1.57, "CCSD(T)": 1.52}, {"member": "e⁻ + GaHCl → GaCl⁻ + H (X = Cl)", "ωB97M-V": 0.76, "PBE0-D3(BJ)": 0.7, "r²SCAN-D4": 0.8, "B2GP-PLYP-D3(BJ)": 0.74, "CCSD(T)": 0.74}, {"member": "e⁻ + GaHBr → GaBr⁻ + H (X = Br)", "ωB97M-V": 0.67, "PBE0-D3(BJ)": 0.61, "r²SCAN-D4": 0.71, "B2GP-PLYP-D3(BJ)": 0.65, "CCSD(T)": 0.65}, {"member": "e⁻ + GaHI → GaI⁻ + H (X = I)", "ωB97M-V": 0.54, "PBE0-D3(BJ)": 0.5, "r²SCAN-D4": 0.6, "B2GP-PLYP-D3(BJ)": 0.53, "CCSD(T)": 0.53}], "agreement": {"margin": 0.05, "all methods": {"on_each_member's_sign": {"agree": 4, "disagree": 0}, "on_each_pair's_order": {"agree": 6, "disagree": 0}}, "PBE0-D3(BJ) against ωB97M-V": {"on_each_member's_sign": {"agree": 4, "disagree": 0}, "on_each_pair's_order": {"agree": 6, "disagree": 0}, "mean_difference": -0.065, "mean_absolute_difference_as_percent_of_the_mean_size": 7.3, "mean_absolute_difference_in_changes_between_members_as_percent_of_their_mean_size": 5.7}, "r²SCAN-D4 against ωB97M-V": {"on_each_member's_sign": {"agree": 4, "disagree": 0}, "on_each_pair's_order": {"agree": 6, "disagree": 0}, "mean_difference": 0.0275, "mean_absolute_difference_as_percent_of_the_mean_size": 4.8, "mean_absolute_difference_in_changes_between_members_as_percent_of_their_mean_size": 8.5}, "B2GP-PLYP-D3(BJ) against ωB97M-V": {"on_each_member's_sign": {"agree": 4, "disagree": 0}, "on_each_pair's_order": {"agree": 6, "disagree": 0}, "mean_difference": -0.0125, "mean_absolute_difference_as_percent_of_the_mean_size": 1.4, "mean_absolute_difference_in_changes_between_members_as_percent_of_their_mean_size": 2.2}, "CCSD(T) against ωB97M-V": {"on_each_member's_sign": {"agree": 4, "disagree": 0}, "on_each_pair's_order": {"agree": 6, "disagree": 0}, "mean_difference": -0.025, "mean_absolute_difference_as_percent_of_the_mean_size": 2.8, "mean_absolute_difference_in_changes_between_members_as_percent_of_their_mean_size": 3.8}}}]}